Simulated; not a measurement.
{"formula": "PdCuAl2", "space_group": "Fm-3m", "property": "relaxed structure and formation energy", "method": {"name": "r²SCAN", "program": "dft", "known_error": "On alloys and other crystals with few anions or none in our tests, it missed measured formation enthalpies by 0.05 eV per atom and volumes by 1.5% on average. Its competing phases and elements may have used any of our builds. Put on one zero, their energies agreed within 0.13 meV per atom in nine of ten, but about one magnetic run in fifty ended in another state."}, "notes": ["A learned potential took the relaxation's first steps, and DFT finished it. No distortion of lower symmetry was looked for, except any that an order of spins or orbitals brings, so the crystal may be unstable against one.", "The hull is built from a list of measured and predicted phases of these elements, in the same method. Most of those were relaxed by a learned potential and then loosely by DFT, which in a few left the potential's cell as it was.", "In our tests the cohesive energies of 22 transition metals missed by 0.4 eV per atom on average, and a compound carries its elements' errors in proportion.", "The states at the Fermi level are averaged over about 0.1 eV.", "The formation energy is relative to fcc Pd (ferromagnetic in r²SCAN, unlike the real metal; the moments lower that metal by about 10 meV per Pd atom), fcc Cu and fcc Al.", "Our list of phases has no other structure of this formula, so none was compared.", "The relaxed crystal is itself among the listed phases, one from the Materials Project."], "structure": {"cell": {"a": 6.014}, "sites": [["Pd", "4a", 0, 0, 0], ["Cu", "4b", 0.5, 0.5, 0.5], ["Al", "8c", 0.25, 0.25, 0.25]], "relaxed_in": "r²SCAN", "before_relaxation": {"source": "a calculated one from the Alexandria database", "space_group": "Fm-3m", "cell": {"a": 6.064}, "sites": [["Pd", "4a", 0, 0, 0], ["Cu", "4b", 0.5, 0.5, 0.5], ["Al", "8c", 0.25, 0.25, 0.25]]}}, "values": {"formation_energy_eV_per_atom": -0.567, "energy_above_hull_meV_per_atom": 23, "cohesive_energy_eV_per_atom": 4.36, "band_gap_eV": 0.0, "states_at_fermi_level_per_eV_per_atom": 0.2, "unenhanced_sommerfeld_coefficient_mJ_per_K2_per_mol_of_atoms": 0.46, "density_g_per_cm3": 6.84, "volume_Å3_per_atom": 13.59, "magnetic_order": "none", "dimensions_of_bonding": 3, "is_polar": false, "nearest_neighbours_Å": {"Cu–Al": 2.6, "Pd–Al": 2.6}, "neighbours": {"Pd": "8 Al at 2.60 Å and 6 Cu at 3.01 Å", "Cu": "8 Al at 2.60 Å and 6 Pd at 3.01 Å", "Al": "4 Pd at 2.60 Å, 4 Cu at 2.60 Å and 6 Al at 3.01 Å"}, "lowest_mixture_of_other_formulas": [{"formula": "Pd2Al3", "space_group": "P-3m1", "share_of_atoms": 0.625, "formation_energy_eV_per_atom": -0.804, "structure_is_from": "the Materials Project"}, {"formula": "Cu9Al4", "space_group": "P-43m", "share_of_atoms": 0.325, "formation_energy_eV_per_atom": -0.23, "structure_is_from": "the Materials Project"}, {"formula": "CuAl", "space_group": "C2/m", "share_of_atoms": 0.05, "formation_energy_eV_per_atom": -0.238, "structure_is_from": "the Materials Project"}], "energy_above_that_mixture_meV_per_atom": 23}, "notes_on_the_results": {"notes": ["No lower state came from starting with parallel spins."]}, "run_times": {"relaxation_and_ground_state": ["The learned potential PET-MAD, first guess at the structure, which DFT may not use (4 atoms): 8 s on 4 vCPUs (AMD EPYC).", "r²SCAN single point, 4 runs (4 atoms): from 3 s (8×8×8 k-mesh, light settings) to 5 s (8×8×8 k-mesh, spin-polarised, light settings) on 4 vCPUs, summing to 17 s.", "r²SCAN relaxation, 2 runs (4 atoms): 8 s (9×9×9 k-mesh, 4 steps) and 9 s (16×16×16 k-mesh, 5 steps) on 4 vCPUs (Intel Xeon).", "r²SCAN single point with band energies (4 atoms, 9×9×9 k-mesh, bands at 145 k-points): 5 s on 4 vCPUs (Intel Xeon).", "Together these used 3.1 vCPU-minutes."]}}